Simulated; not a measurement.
{"guest": "Ru", "face": "Cu(100)", "about": "Ru in place of Cu, from the face inwards. That bears on whether it gathers at the face of a growing film of Cu, or is buried in it.", "method": "Plane-wave PAW DFT in VASP 6.6.1, with its usual datasets at 450 eV. rev-vdW-DF2 made the structures, from the proposals of the learned potential PET-MAD. RPBE, BEEF-vdW and r²SCAN+rVV10 are single points on those, with all lengths scaled to each one's own lattice. The face is an ideal one, in a small cell with no other defect, and energies are electronic unless they say otherwise. The slab is Cu63, 10.8 Å thick with its lowest 18 atoms held, in a cell of 0.59 nm² by 24.3 Å. Its k-mesh is 3×3 for structures and 7×7 for energies, which are extrapolated from a Gaussian smearing of 0.2 eV, and have a dipole correction. The slab's runs have no spin, and each state was tested for a magnet from one start in rev-vdW-DF2. Against rev-vdW-DF2's, lengths are +2.0% in RPBE, +1.6% in BEEF-vdW, -1.0% in r²SCAN+rVV10. The guest is counted from solid Ru, and the atom that it replaces from solid Cu.", "search": "One Cu atom was replaced in each of 4 of its planes. At each site, PET-MAD relaxed 32 starts up to 1.5 Å off the site, and DFT the lowest one or two that stayed within 2.4 Å of it and left the other atoms on theirs. Any structure in which whole planes of the film had slid was set aside, even if lower, since these values are for the unfaulted film. The guest may be lower between the atoms, on top of the face, or where a neighbour has filled the site, none of which is sought here, and nor is any barrier.", "known_errors": ["Our check against measurements, mostly quoted ones, had only lone atoms in pure metals, with no halogen and only two on a lattice site. It added the interstitials' zero-point energies. For the deepest H's energy against the enthalpy of solution in the bulk, in 14 cases (H), rev-vdW-DF2 was off by a mean 0.11 eV (24% of their mean size), and by 21% in the changes between them, which met our mark. The first figure is 42% in RPBE, 52% in BEEF-vdW and 23% in r²SCAN+rVV10. For the face's state against the deepest, beside the enthalpy of segregation, in 15 cases (C, S, Si and H), rev-vdW-DF2 was off by a mean 0.29 eV (23% of their mean size), and by 56% in the changes between them, which missed our mark. The first figure is 25% in RPBE, 25% in BEEF-vdW and 30% in r²SCAN+rVV10. Those on a lattice site were off by 0.70 eV (50%) and 0.75 eV (79%), against measurements that we had marked beforehand as weak.", "In random samples, the differences between a case's states and tops moved by a mean 0.01 eV (1% of their mean size) and at most 0.10 eV, in 174 cases, with two more k-points each way in rev-vdW-DF2. Lone atoms' formation energies then moved by a mean 0.01 eV (1% of their mean size) and at most 0.14 eV, in 171 cases. The Bader charges' grid wasn't tested.", "Our DFT code, a second code with its own datasets, differed on the energies between states and tops by a mean 0.02 eV (1% of their mean size) and at most 0.14 eV, in 122 cases, and in r²SCAN+rVV10 by a mean 0.02 eV (1% of their mean size) and at most 0.15 eV, in 122 cases. It didn't repeat the formation energies.", "On lattice sites, a larger slab moved those differences in rev-vdW-DF2 by a mean 0.11 eV (13% of their mean size) and at most 0.53 eV, in 18 cases, and the formation energies by a mean 0.09 eV (5% of their mean size) and at most 0.59 eV, in 20 cases.", "Between the atoms, a larger slab moved those differences in rev-vdW-DF2 by a mean 0.08 eV (4% of their mean size) and at most 0.37 eV, in 9 cases, and the formation energies by a mean 0.05 eV (4% of their mean size) and at most 0.20 eV, in 9 cases.", "With three times the starts, on the same potential, 1 of 119 states and 1 of 15 tops were new or over 0.05 eV lower."], "sites": [{"site_under_the_outermost_atoms_Å": 0.0, "the_guest_lies": "in the site", "formation_energy_eV": {"rev-vdW-DF2": 1.8, "RPBE": 1.72, "BEEF-vdW": 1.72, "r²SCAN+rVV10": 1.75, "range": "0.08 eV, 5% of their mean size", "signs": "agree"}, "energy_over_that_at_5.4_Å_eV": {"rev-vdW-DF2": 0.83, "RPBE": 0.79, "BEEF-vdW": 0.81, "r²SCAN+rVV10": 0.76, "range": "0.07 eV, 9% of their mean size", "signs": "agree"}, "in_rev-vdW-DF2": {"move_off_the_site_Å": 0.05, "height_over_the_clean_face's_outermost_atoms_Å": 0.05, "nearest_neighbours_Å": {"Cu": [2.55, 2.55, 2.55, 2.55, 2.56, 2.56, 2.56, 2.56]}, "bader_charge_e": -0.19, "largest_move_of_a_film_atom_Å": 0.05, "it_and_its_neighbours_Å": "Ru 0.00 0.00 0.05; Cu -1.27 -1.27 -1.75; Cu 1.28 -1.27 -1.75; Cu -1.27 1.28 -1.75; Cu 1.28 1.28 -1.75; Cu 0.01 -2.56 0.05; Cu -2.56 0.01 0.05; Cu 2.56 0.01 0.05; Cu 0.01 2.56 0.05"}}, {"site_under_the_outermost_atoms_Å": 1.8, "the_guest_lies": "in the site", "formation_energy_eV": {"rev-vdW-DF2": 1.05, "RPBE": 0.99, "BEEF-vdW": 0.99, "r²SCAN+rVV10": 1.07, "range": "0.08 eV, 8% of their mean size", "signs": "agree"}, "energy_over_that_at_5.4_Å_eV": {"rev-vdW-DF2": 0.08, "RPBE": 0.06, "BEEF-vdW": 0.08, "r²SCAN+rVV10": 0.08, "range": "0.02 eV, of values near zero", "signs": "agree"}, "in_rev-vdW-DF2": {"move_off_the_site_Å": 0.07, "height_over_the_clean_face's_outermost_atoms_Å": -1.69, "nearest_neighbours_Å": {"Cu": [2.54, 2.54, 2.54, 2.54, 2.57, 2.57, 2.57, 2.57, 2.6, 2.6, 2.6, 2.6]}, "bader_charge_e": -0.2, "largest_move_of_a_film_atom_Å": 0.07, "it_and_its_neighbours_Å": "Ru 0.00 0.00 -1.69; Cu -1.30 -1.30 0.06; Cu -1.30 1.30 0.06; Cu 1.30 -1.30 0.06; Cu 1.30 1.30 0.06; Cu -2.57 0.00 -1.73; Cu 0.00 -2.57 -1.73; Cu 0.00 2.57 -1.73; Cu 2.57 0.00 -1.73; Cu -1.29 -1.29 -3.54; Cu -1.29 1.29 -3.54; Cu 1.29 -1.29 -3.54; Cu 1.29 1.29 -3.54"}}, {"site_under_the_outermost_atoms_Å": 3.6, "the_guest_lies": "in the site", "formation_energy_eV": {"rev-vdW-DF2": 1.01, "RPBE": 0.97, "BEEF-vdW": 0.94, "r²SCAN+rVV10": 1.04, "range": "0.10 eV, 10% of their mean size", "signs": "agree"}, "energy_over_that_at_5.4_Å_eV": {"rev-vdW-DF2": 0.04, "RPBE": 0.03, "BEEF-vdW": 0.03, "r²SCAN+rVV10": 0.05, "range": "0.02 eV, of values near zero", "signs": "too near zero to tell"}, "in_rev-vdW-DF2": {"move_off_the_site_Å": 0.0, "height_over_the_clean_face's_outermost_atoms_Å": -3.56, "nearest_neighbours_Å": {"Cu": [2.56, 2.57, 2.57, 2.57, 2.57, 2.57, 2.57, 2.57, 2.6, 2.6, 2.6, 2.6]}, "bader_charge_e": -0.21, "largest_move_of_a_film_atom_Å": 0.07, "it_and_its_neighbours_Å": "Ru 0.00 0.00 -3.56; Cu 1.29 1.29 -5.36; Cu 1.29 -1.29 -5.36; Cu -1.29 1.29 -5.36; Cu 0.00 -2.57 -3.52; Cu -2.57 0.00 -3.52; Cu -1.29 -1.29 -5.36; Cu 2.57 0.00 -3.52; Cu 0.00 2.57 -3.52; Cu 1.28 1.28 -1.69; Cu 1.28 -1.28 -1.69; Cu -1.28 1.28 -1.69; Cu -1.28 -1.28 -1.69"}}, {"site_under_the_outermost_atoms_Å": 5.4, "the_guest_lies": "in the site", "formation_energy_eV": {"rev-vdW-DF2": 0.97, "RPBE": 0.93, "BEEF-vdW": 0.91, "r²SCAN+rVV10": 0.99, "range": "0.08 eV, 8% of their mean size", "signs": "agree"}, "in_rev-vdW-DF2": {"move_off_the_site_Å": 0.02, "height_over_the_clean_face's_outermost_atoms_Å": -5.34, "nearest_neighbours_Å": {"Cu": [2.56, 2.56, 2.56, 2.56, 2.58, 2.58, 2.58, 2.58, 2.58, 2.58, 2.58, 2.58]}, "bader_charge_e": -0.22, "largest_move_of_a_film_atom_Å": 0.06, "it_and_its_neighbours_Å": "Ru 0.00 0.00 -5.34; Cu -2.56 0.00 -5.34; Cu 0.00 -2.56 -5.34; Cu 2.56 0.00 -5.34; Cu 0.00 2.56 -5.34; Cu -1.29 -1.29 -7.17; Cu -1.29 1.29 -7.17; Cu 1.29 -1.29 -7.17; Cu 1.29 1.29 -7.17; Cu -1.29 -1.29 -3.50; Cu 1.29 -1.29 -3.50; Cu -1.29 1.29 -3.50; Cu 1.29 1.29 -3.50"}}], "run_times": ["rev-vdW-DF2 single points on a crystal at several volumes in VASP, 2 runs (1 to 2 atoms): 370 to 406 s each on 16 vCPUs (AMD EPYC).", "RPBE single points on a crystal at several volumes in VASP, 2 runs (1 to 2 atoms): 24 to 45 s each on 16 vCPUs (AMD EPYC).", "BEEF-vdW single points on a crystal at several volumes in VASP, 2 runs (1 to 2 atoms): 333 to 384 s each on 16 vCPUs (AMD EPYC).", "r²SCAN+rVV10 single points on a crystal at several volumes in VASP, 2 runs (1 to 2 atoms): 81 to 132 s each on 16 vCPUs (AMD EPYC).", "a search with the learned potential PET-MAD, 5 runs (63 atoms): 54 to 102 s each on 16 vCPUs (AMD EPYC, Intel Xeon).", "rev-vdW-DF2 relaxation of a slab in VASP, with the learned potential PET-MAD choosing the steps, 7 runs (63 atoms): 632 to 1,339 s each on 16 vCPUs (AMD EPYC, Intel Xeon).", "rev-vdW-DF2 single point on a slab in VASP, with Bader's charges by critic2, 5 runs (63 atoms): 1,326 to 1,904 s each on 16 vCPUs (AMD EPYC, Intel Xeon).", "RPBE, BEEF-vdW and r²SCAN+rVV10 single points on a slab in VASP, 5 runs (63 atoms): 5,183 to 10,216 s each on 16 vCPUs (AMD EPYC, Intel Xeon).", "rev-vdW-DF2 test for spin in VASP, 5 runs (63 atoms): 1,267 to 1,705 s each on 16 vCPUs (AMD EPYC, Intel Xeon)."]}